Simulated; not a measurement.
{"formula": "Y3SnTe2", "space_group": "Immm", "property": "relaxed structure and formation energy", "method": {"name": "r²SCAN+rVV10", "program": "dft"}, "notes": ["A learned potential took the relaxation's first steps, and DFT finished it. No distortion of lower symmetry was looked for, except any that an order of spins or orbitals brings, so the crystal may be unstable against one.", "The values with spin–orbit coupling rest on a further run, with no atom moved. All the others leave it out.", "The hull is built from a list of measured and predicted phases of these elements, in the same method. Most of those were relaxed by a learned potential and then loosely by DFT, which in a few left the potential's cell as it was.", "In our tests the cohesive energies of 22 transition metals missed by 0.4 eV per atom on average, and a compound carries its elements' errors in proportion.", "The states at the Fermi level are averaged over about 0.1 eV.", "A label such as Y1 counts that element's sites, in the structure's order.", "The formation energy is relative to hcp Y (ferromagnetic in r²SCAN+rVV10, unlike the real metal; the moments lower that metal by about 40 meV per Y atom), grey Sn and trigonal Te."], "structure": {"cell": {"a": 4.378, "b": 6.153, "c": 13.121}, "sites": [["Y", "2a", 0, 0, 0], ["Y", "4i", 0, 0, 0.342], ["Sn", "2d", 0.5, 0, 0.5], ["Te", "4j", 0.5, 0, 0.1693]], "relaxed_in": "r²SCAN+rVV10", "before_relaxation": {"source": "a calculated one from the Alexandria database", "space_group": "Immm", "cell": {"a": 4.406, "b": 6.192, "c": 13.15}, "sites": [["Y", "2a", 0, 0, 0], ["Y", "4i", 0, 0, 0.3413], ["Sn", "2d", 0.5, 0, 0.5], ["Te", "4j", 0.5, 0, 0.1693]]}}, "values": {"formation_energy_eV_per_atom": -1.426, "energy_above_hull_meV_per_atom": 0, "cohesive_energy_eV_per_atom": 5.01, "band_gap_eV": 0.0, "states_at_fermi_level_per_eV_per_atom": 0.31, "unenhanced_sommerfeld_coefficient_mJ_per_K2_per_mol_of_atoms": 0.74, "density_g_per_cm3": 6.02, "volume_Å3_per_atom": 29.45, "magnetic_order": "none", "formation_energy_with_spin_orbit_eV_per_atom": -1.421, "band_gap_with_spin_orbit_eV": 0.0, "states_at_fermi_level_with_spin_orbit_per_eV_per_atom": 0.31, "dimensions_of_bonding": 3, "is_polar": false, "nearest_neighbours_Å": {"Y–Sn": 3.02, "Y–Te": 3.08}, "neighbours": {"Y1": "2 Sn at 3.08 Å and 4 Te at 3.12 Å", "Y2": "2 Sn at 3.02 Å and 4 Te (2 at 3.08 and 2 at 3.15 Å)", "Sn": "6 Y (4 at 3.02 and 2 at 3.08 Å) [octahedron, angles 87 to 93°]", "Te": "6 Y (2 at 3.08, 2 at 3.12 and 2 at 3.15 Å) [TeY₆ octahedron]"}, "lowest_mixture_of_other_formulas": [{"formula": "Y4SnTe3", "space_group": "I4/mmm", "share_of_atoms": 0.667, "formation_energy_eV_per_atom": -1.465, "structure_is_from": "Alexandria"}, {"formula": "Y2SnTe", "space_group": "I4_1/amd", "share_of_atoms": 0.333, "formation_energy_eV_per_atom": -1.3, "structure_is_from": "Alexandria"}], "energy_above_that_mixture_meV_per_atom": -16}, "notes_on_the_results": {"notes": ["Through its 4 Te, Y1 shares edges with 4 Y, and corners with 12 Y (Y–Te–Y 88 to 179°). Through its 4 Te, Y2 shares edges with 5 Y, and corners with 10 Y (Y–Te–Y 88 to 179°). That count leaves out Sn.", "Another structure of this formula, one from Alexandria in space group C2/c, lies 1 meV per atom below the crystal, which counts as a tie, and has nearly the same volume.", "No lower state came from starting with parallel spins."], "on_the_method": {"known_error": "On compounds with a large volume per atom in our tests, it missed measured formation enthalpies by 0.06 eV per atom and volumes by 1.7% on average. Its competing phases and elements may have used any of our builds. Put on one zero, their energies agreed within 0.13 meV per atom in nine of ten, but about one magnetic run in fifty ended in another state."}}, "run_times": {"relaxation_and_ground_state": ["The learned potential PET-MAD, first guess at the structure, which DFT may not use (6 atoms): 11 s on 4 vCPUs (AMD EPYC).", "r²SCAN+rVV10 single point, 5 runs (6 atoms): from 11 s (48 k-points, spin-polarised) to 19 s (480 k-points) on 4 vCPUs (AMD EPYC), summing to 69 s.", "r²SCAN+rVV10 relaxation, 2 runs (6 atoms): 8 s (192 k-points, 5 steps) and 13 s (480 k-points, 4 steps) on 16 vCPUs (AMD EPYC).", "r²SCAN+rVV10 single point with band energies (6 atoms, 243 k-points, bands at 220 k-points): 7 s on 16 vCPUs (AMD EPYC).", "r²SCAN+rVV10 single point with density of states (6 atoms, 135 k-points, 1,080-point k-mesh for the density of states): 9 s on 16 vCPUs (AMD EPYC).", "r²SCAN+rVV10+SOC single point with density of states (6 atoms, 135 k-points, 1,080-point k-mesh for the density of states): 19 s on 16 vCPUs (AMD EPYC).", "Together these used 20 vCPU-minutes."]}}